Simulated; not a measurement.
{"formula": "Na2Mn2S3", "space_group": "C2/c", "property": "infrared spectrum", "method": {"name": "r²SCAN, from the harmonic vibrations at Γ and the Born charges, with those charges from Berry phases, and with the electronic permittivity in HSE06", "program": "dft", "known_error": "In our tests of r²SCAN on 200 measured infrared and Raman lines of 41 crystals, half of the frequencies were within 1.6% and nine in ten within 7%, soft ones worst, but no intensity was compared with a measurement; none of those tests was on a magnet."}, "notes": ["In our tests HSE06's electronic permittivity was 5% below the measured one in MnO, and 7 to 25% below PBEsol+U's in four oxides.", "By symmetry, the optical modes are 20Ag + 22Bg, seen in Raman spectra alone; and 19Au + 20Bu, seen in infrared spectra alone.", "Only a few kinds of bond are examined in naming a mode's motion, so it may also stretch others.", "The lines are at their harmonic, transverse frequencies. Stability away from Γ wasn't calculated. Intensities are areas, averaged over directions and for a mole of the formula as it's written. A relative one has the largest as 100, and is null where symmetry forbids the line. Brackets give the direction of the field that is absorbed. Only the main shares of the kinetic energy are given.", "The remaining notes are on the crystal's structure and ground state.", "A non-collinear magnetic order, of which none was calculated, may be lower.", "r²SCAN can choose the wrong magnetic order, or give one to a crystal that really has none."], "caution": "The crystal's structure or ground state is in some doubt; see the notes after the results.", "values": {"infrared_active_lines": 39, "strongest_line_cm-1": 285, "its_intensity_km_per_mol": 403, "total_intensity_km_per_mol": 1598, "highest_polar_longitudinal_frequency_cm-1": 356, "lines": [{"frequency_cm-1": 70, "symmetry": "Au (∥ b)", "relative_intensity": 0, "raman_active": false, "kinetic_energy": "Mn 49%, S 37%"}, {"frequency_cm-1": 77, "symmetry": "Bg", "relative_intensity": null, "raman_active": true, "kinetic_energy": "Mn 42%, S 35%, Na 23%"}, {"frequency_cm-1": 78, "symmetry": "Bu (⊥ b)", "relative_intensity": 4, "raman_active": false, "kinetic_energy": "Na 35%, S 34%, Mn 31%"}, {"frequency_cm-1": 79, "symmetry": "Ag", "relative_intensity": null, "raman_active": true, "kinetic_energy": "Mn 69%, S 29%"}, {"frequency_cm-1": 81, "symmetry": "Au (∥ b)", "relative_intensity": 0, "raman_active": false, "kinetic_energy": "Mn 58%, S 33%"}, {"frequency_cm-1": 82, "symmetry": "Ag", "relative_intensity": null, "raman_active": true, "kinetic_energy": "S 39%, Mn 33%, Na 28%"}, {"frequency_cm-1": 88, "symmetry": "Ag", "relative_intensity": null, "raman_active": true, "kinetic_energy": "Mn 54%, S 37%"}, {"frequency_cm-1": 91, "symmetry": "Bg", "relative_intensity": null, "raman_active": true, "kinetic_energy": "Na 38%, S 35%, Mn 27%"}, {"frequency_cm-1": 92, "symmetry": "Au (∥ b)", "relative_intensity": 0, "raman_active": false, "kinetic_energy": "Na 44%, Mn 33%, S 23%"}, {"frequency_cm-1": 98, "symmetry": "Bu (⊥ b)", "relative_intensity": 0, "raman_active": false, "kinetic_energy": "Na 48%, S 26%, Mn 26%"}, {"frequency_cm-1": 99, "symmetry": "Bg", "relative_intensity": null, "raman_active": true, "kinetic_energy": "Mn 51%, S 35%"}, {"frequency_cm-1": 100, "symmetry": "Ag", "relative_intensity": null, "raman_active": true, "kinetic_energy": "Na 38%, S 33%, Mn 30%"}, {"frequency_cm-1": 106, "symmetry": "Bg", "relative_intensity": null, "raman_active": true, "kinetic_energy": "Mn 63%, S 32%"}, {"frequency_cm-1": 106, "symmetry": "Bu (⊥ b)", "relative_intensity": 0, "raman_active": false, "kinetic_energy": "Mn 67%, S 19%"}, {"frequency_cm-1": 116, "symmetry": "Bu (⊥ b)", "relative_intensity": 0, "raman_active": false, "kinetic_energy": "Mn 45%, S 29%, Na 26%"}, {"frequency_cm-1": 119, "symmetry": "Bg", "relative_intensity": null, "raman_active": true, "kinetic_energy": "Mn 41%, Na 39%, S 20%"}, {"frequency_cm-1": 121, "symmetry": "Ag", "relative_intensity": null, "raman_active": true, "kinetic_energy": "Na 54%, S 24%, Mn 22%"}, {"frequency_cm-1": 123, "symmetry": "Au (∥ b)", "relative_intensity": 0, "raman_active": false, "kinetic_energy": "S 45%, Mn 44%"}, {"frequency_cm-1": 125, "symmetry": "Bu (⊥ b)", "relative_intensity": 7, "raman_active": false, "kinetic_energy": "Na 77%, Mn 16%"}, {"frequency_cm-1": 126, "symmetry": "Bg", "relative_intensity": null, "raman_active": true, "kinetic_energy": "Na 36%, Mn 33%, S 30%"}, {"frequency_cm-1": 129, "symmetry": "Ag", "relative_intensity": null, "raman_active": true, "kinetic_energy": "Mn 46%, Na 32%, S 22%"}, {"frequency_cm-1": 133, "symmetry": "Au (∥ b)", "relative_intensity": 6, "raman_active": false, "kinetic_energy": "Na 86%"}, {"frequency_cm-1": 133, "symmetry": "Bu (⊥ b)", "relative_intensity": 3, "raman_active": false, "kinetic_energy": "Na 45%, S 40%"}, {"frequency_cm-1": 136, "symmetry": "Ag", "relative_intensity": null, "raman_active": true, "kinetic_energy": "Na 59%, Mn 23%, S 18%"}, {"frequency_cm-1": 140, "symmetry": "Au (∥ b)", "relative_intensity": 0, "raman_active": false, "kinetic_energy": "Na 47%, Mn 40%"}, {"frequency_cm-1": 142, "symmetry": "Bg", "relative_intensity": null, "raman_active": true, "kinetic_energy": "Na 63%, Mn 20%, S 17%"}, {"frequency_cm-1": 143, "symmetry": "Bu (⊥ b)", "relative_intensity": 3, "raman_active": false, "kinetic_energy": "Mn 44%, Na 30%, S 26%"}, {"frequency_cm-1": 143, "symmetry": "Bg", "relative_intensity": null, "raman_active": true, "kinetic_energy": "Na 88%"}, {"frequency_cm-1": 145, "symmetry": "Au (∥ b)", "relative_intensity": 0, "raman_active": false, "kinetic_energy": "Na 45%, S 32%, Mn 23%"}, {"frequency_cm-1": 145, "symmetry": "Ag", "relative_intensity": null, "raman_active": true, "kinetic_energy": "Na 71%, Mn 23%"}, {"frequency_cm-1": 152, "symmetry": "Ag", "relative_intensity": null, "raman_active": true, "kinetic_energy": "Mn 43%, S 30%, Na 27%"}, {"frequency_cm-1": 152, "symmetry": "Bu (⊥ b)", "relative_intensity": 6, "raman_active": false, "kinetic_energy": "Na 82%"}, {"frequency_cm-1": 153, "symmetry": "Au (∥ b)", "relative_intensity": 0, "raman_active": false, "kinetic_energy": "Na 74%, S 18%"}, {"frequency_cm-1": 154, "symmetry": "Bg", "relative_intensity": null, "raman_active": true, "kinetic_energy": "Na 70%, Mn 20%"}, {"frequency_cm-1": 155, "symmetry": "Bg", "relative_intensity": null, "raman_active": true, "kinetic_energy": "Na 43%, Mn 41%, S 17%"}, {"frequency_cm-1": 156, "symmetry": "Bu (⊥ b)", "relative_intensity": 9, "raman_active": false, "kinetic_energy": "Na 79%"}, {"frequency_cm-1": 160, "symmetry": "Bg", "relative_intensity": null, "raman_active": true, "kinetic_energy": "Na 74%, Mn 16%"}, {"frequency_cm-1": 165, "symmetry": "Au (∥ b)", "relative_intensity": 1, "raman_active": false, "kinetic_energy": "S 47%, Mn 44%"}, {"frequency_cm-1": 167, "symmetry": "Ag", "relative_intensity": null, "raman_active": true, "kinetic_energy": "S 40%, Mn 32%, Na 28%"}, {"frequency_cm-1": 171, "symmetry": "Bg", "relative_intensity": null, "raman_active": true, "kinetic_energy": "S 53%, Na 42%"}, {"frequency_cm-1": 173, "symmetry": "Bg", "relative_intensity": null, "raman_active": true, "kinetic_energy": "Na 58%, S 30%"}, {"frequency_cm-1": 174, "symmetry": "Ag", "relative_intensity": null, "raman_active": true, "kinetic_energy": "Na 61%, S 27%"}, {"frequency_cm-1": 175, "symmetry": "Bu (⊥ b)", "relative_intensity": 32, "raman_active": false, "kinetic_energy": "Na 69%, S 23%"}, {"frequency_cm-1": 176, "symmetry": "Bu (⊥ b)", "relative_intensity": 22, "raman_active": false, "kinetic_energy": "Na 61%, S 25%"}, {"frequency_cm-1": 177, "symmetry": "Au (∥ b)", "relative_intensity": 1, "raman_active": false, "kinetic_energy": "Na 47%, S 28%, Mn 25%"}, {"frequency_cm-1": 190, "symmetry": "Bu (⊥ b)", "relative_intensity": 3, "raman_active": false, "kinetic_energy": "S 61%, Mn 26%"}, {"frequency_cm-1": 202, "symmetry": "Au (∥ b)", "relative_intensity": 0, "raman_active": false, "kinetic_energy": "S 51%, Mn 32%, Na 17%"}, {"frequency_cm-1": 205, "symmetry": "Bg", "relative_intensity": null, "raman_active": true, "kinetic_energy": "Na 52%, S 29%, Mn 19%"}, {"frequency_cm-1": 209, "symmetry": "Ag", "relative_intensity": null, "raman_active": true, "kinetic_energy": "S 42%, Mn 38%, Na 19%"}, {"frequency_cm-1": 213, "symmetry": "Bg", "relative_intensity": null, "raman_active": true, "kinetic_energy": "Mn 56%, S 31%"}, {"frequency_cm-1": 214, "symmetry": "Au (∥ b)", "relative_intensity": 0, "raman_active": false, "kinetic_energy": "Na 43%, Mn 36%, S 21%"}, {"frequency_cm-1": 218, "symmetry": "Bu (⊥ b)", "relative_intensity": 9, "raman_active": false, "kinetic_energy": "Na 53%, S 25%, Mn 23%"}, {"frequency_cm-1": 224, "symmetry": "Ag", "relative_intensity": null, "raman_active": true, "kinetic_energy": "S 34%, Na 33%, Mn 33%"}, {"frequency_cm-1": 247, "symmetry": "Ag", "relative_intensity": null, "raman_active": true, "kinetic_energy": "S 57%, Na 24%, Mn 19%", "motion": "stretches Mn–S"}, {"frequency_cm-1": 248, "symmetry": "Bg", "relative_intensity": null, "raman_active": true, "kinetic_energy": "S 56%, Mn 23%, Na 21%", "motion": "stretches Mn–S"}, {"frequency_cm-1": 248, "symmetry": "Au (∥ b)", "relative_intensity": 14, "raman_active": false, "kinetic_energy": "S 59%, Mn 23%, Na 18%", "motion": "stretches Mn–S"}, {"frequency_cm-1": 251, "symmetry": "Bu (⊥ b)", "relative_intensity": 17, "raman_active": false, "kinetic_energy": "S 66%, Na 18%, Mn 16%"}, {"frequency_cm-1": 261, "symmetry": "Bu (⊥ b)", "relative_intensity": 69, "raman_active": false, "kinetic_energy": "S 74%, Mn 26%", "motion": "stretches Mn–S"}, {"frequency_cm-1": 262, "symmetry": "Ag", "relative_intensity": null, "raman_active": true, "kinetic_energy": "S 76%, Mn 19%", "motion": "stretches Mn–S"}, {"frequency_cm-1": 274, "symmetry": "Au (∥ b)", "relative_intensity": 3, "raman_active": false, "kinetic_energy": "S 81%, Mn 17%", "motion": "stretches Mn–S"}, {"frequency_cm-1": 275, "symmetry": "Bg", "relative_intensity": null, "raman_active": true, "kinetic_energy": "S 80%", "motion": "stretches Mn–S"}, {"frequency_cm-1": 277, "symmetry": "Ag", "relative_intensity": null, "raman_active": true, "kinetic_energy": "S 68%, Mn 25%", "motion": "stretches Mn–S"}, {"frequency_cm-1": 279, "symmetry": "Bg", "relative_intensity": null, "raman_active": true, "kinetic_energy": "S 77%, Mn 22%", "motion": "stretches Mn–S"}, {"frequency_cm-1": 283, "symmetry": "Bu (⊥ b)", "relative_intensity": 4, "raman_active": false, "kinetic_energy": "S 75%, Mn 22%", "motion": "stretches Mn–S"}, {"frequency_cm-1": 285, "symmetry": "Au (∥ b)", "relative_intensity": 7, "raman_active": false, "kinetic_energy": "S 76%, Mn 16%", "motion": "stretches Mn–S"}, {"frequency_cm-1": 285, "symmetry": "Au (∥ b)", "relative_intensity": 100, "raman_active": false, "kinetic_energy": "S 67%, Mn 29%", "motion": "stretches Mn–S"}, {"frequency_cm-1": 287, "symmetry": "Ag", "relative_intensity": null, "raman_active": true, "kinetic_energy": "S 89%", "motion": "stretches Mn–S"}, {"frequency_cm-1": 290, "symmetry": "Bg", "relative_intensity": null, "raman_active": true, "kinetic_energy": "S 79%, Mn 18%", "motion": "stretches Mn–S"}, {"frequency_cm-1": 291, "symmetry": "Ag", "relative_intensity": null, "raman_active": true, "kinetic_energy": "S 77%, Mn 22%", "motion": "stretches Mn–S"}, {"frequency_cm-1": 292, "symmetry": "Bu (⊥ b)", "relative_intensity": 2, "raman_active": false, "kinetic_energy": "S 72%, Mn 24%", "motion": "stretches Mn–S"}, {"frequency_cm-1": 294, "symmetry": "Au (∥ b)", "relative_intensity": 2, "raman_active": false, "kinetic_energy": "S 88%", "motion": "stretches Mn–S"}, {"frequency_cm-1": 295, "symmetry": "Bg", "relative_intensity": null, "raman_active": true, "kinetic_energy": "S 82%", "motion": "stretches Mn–S"}, {"frequency_cm-1": 299, "symmetry": "Bu (⊥ b)", "relative_intensity": 16, "raman_active": false, "kinetic_energy": "S 69%, Mn 28%", "motion": "stretches Mn–S"}, {"frequency_cm-1": 302, "symmetry": "Ag", "relative_intensity": null, "raman_active": true, "kinetic_energy": "S 77%, Mn 20%", "motion": "stretches Mn–S"}, {"frequency_cm-1": 308, "symmetry": "Bg", "relative_intensity": null, "raman_active": true, "kinetic_energy": "S 67%, Mn 28%", "motion": "stretches Mn–S"}, {"frequency_cm-1": 308, "symmetry": "Bu (⊥ b)", "relative_intensity": 22, "raman_active": false, "kinetic_energy": "S 74%, Mn 22%", "motion": "stretches Mn–S"}, {"frequency_cm-1": 316, "symmetry": "Au (∥ b)", "relative_intensity": 3, "raman_active": false, "kinetic_energy": "S 72%, Mn 26%", "motion": "stretches Mn–S"}, {"frequency_cm-1": 318, "symmetry": "Bu (⊥ b)", "relative_intensity": 25, "raman_active": false, "kinetic_energy": "S 66%, Mn 34%", "motion": "stretches Mn–S"}, {"frequency_cm-1": 326, "symmetry": "Bg", "relative_intensity": null, "raman_active": true, "kinetic_energy": "S 71%, Mn 26%", "motion": "stretches Mn–S"}, {"frequency_cm-1": 330, "symmetry": "Au (∥ b)", "relative_intensity": 5, "raman_active": false, "kinetic_energy": "S 69%, Mn 31%", "motion": "stretches Mn–S"}, {"frequency_cm-1": 347, "symmetry": "Ag", "relative_intensity": null, "raman_active": true, "kinetic_energy": "S 73%, Mn 26%", "motion": "stretches Mn–S"}]}, "structure": {"cell": {"a": 14.79, "b": 13.172, "c": 6.804, "beta": 116.92}, "sites": [["Na", "4e", 0, 0.07, 0.25], ["Na", "4e", 0, 0.7824, 0.25], ["Na", "8f", 0.1002, 0.4144, 0.6293], ["Mn", "8f", 0.1878, 0.2386, 0.2627], ["Mn", "8f", 0.2121, 0.0758, 0.7937], ["S", "8f", 0.1129, 0.3841, 0.0494], ["S", "8f", 0.136, 0.2179, 0.5513], ["S", "8f", 0.1496, 0.0757, 0.0707]], "relaxed_in": "r²SCAN", "starting_structure": "a calculated one from the Materials Project"}, "ground_state": {"method": "r²SCAN", "program": "dft", "energy_above_hull_meV_per_atom": 0, "magnetic_order": "antiferromagnetic"}, "notes_on_the_results": {"notes": ["The Born charges, as means over directions and each element's atoms, are 1.18 for Na, 1.56 for Mn and −1.82 for S. A line's dipole needn't follow from the mean Born charges, since their principal values run from 0.99 to 1.61 for Na, from 1.04 to 1.93 for Mn and from −2.30 to −1.26 for S.", "The remaining notes are on the crystal's structure and ground state.", "Without a U, the gap in r²SCAN of a compound with moments on an open d shell can be several times too narrow."]}, "run_times": {"this_property": ["r²SCAN finite-difference Γ-point phonons with their ground state (56 atoms, 12 k-points, spin-polarised): 15 min on 16 vCPUs (AMD EPYC).", "r²SCAN single point with Berry-phase polarisation, 43 runs (56 atoms, 45 k-points, spin-polarised): 28 s to 5.8 min each on 16 vCPUs, summing to 1.8 h.", "HSE06 single point (56 atoms, 4 k-points, spin-polarised): 3.2 min on 16 vCPUs (Intel Xeon).", "HSE06 DFPT permittivity and Born charges with their ground state (56 atoms, 4 k-points, further k-points of its own for the field's response, spin-polarised): 23 min on 32 vCPUs (Intel Xeon).", "Together these used 46 vCPU-hours."]}}